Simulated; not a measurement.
{"series": "O–O pairs in conductors", "what_changes": "the host", "about": "These values are gathered from the members' own records, and the series may have further members that aren't given here. A pair of members is compared in the methods that have both. The methods disagree on it if two put it in opposite orders, each by more than any stated margin, and it's otherwise too close to tell if one is within that margin. Signs are counted likewise. A percentage is null where the mean size is within the margin. Agreement between methods doesn't show that they're right.", "quantities": [{"quantity": "the greatest binding energy among the forms calculated, positive where the two attract, in eV", "methods_and_checks": [{"for": ["Al, with O (between the sites)"], "about": "Plane-wave PAW DFT in VASP 6.6.1, at 0 K and with no zero-point energy, in one periodic supercell of the ideal crystal. The learned potential PET-MAD proposed starts, and r²SCAN relaxed them. PBEsol and RPBE are single points on those structures, scaled to each one's own volume, and might themselves prefer others. r²SCAN is corrected to a denser k-mesh, on which the other two ran self-consistently. All three share r²SCAN's correction for elastic images. Against five measured pairs of substitutional metals in Cu and Ag, r²SCAN's mean error is 0.03 eV (29%), and it missed our mark on their differences, so close members may be out of order. It binds six measured pairs with interstitial guests in Nb and Ta 8 to 80% too weakly, which met our mark for two interstitials, and missed it for an interstitial with a substitutional guest. Compounds haven't been checked. In three tests in Al and Cu, a larger cell moved r²SCAN's values by 0.001 to 0.08 eV (2 to 60%)."}, {"for": ["Cu, with O (between the sites)", "CuAl₂, with O (between the sites)", "Ir, with O (off-centre in a vacancy of Ir)", "Mo, with O (between the sites)", "NiAl, with O (off-centre in a vacancy of Ni)", "NiSi, with O (off-centre in a vacancy of Ni)", "Rh, with O (between the sites)", "Ru, with O (between the sites)", "RuAl, with O (between the sites)", "W, with O (between the sites)"], "about": "Plane-wave PAW DFT in VASP 6.6.1, at 0 K and with no zero-point energy, in one periodic supercell of the ideal crystal. The learned potential PET-MAD proposed starts, and r²SCAN relaxed them. PBEsol and RPBE are single points on those structures, scaled to each one's own volume, and might themselves prefer others. All three share r²SCAN's corrections for a denser k-mesh and for elastic images. Against five measured pairs of substitutional metals in Cu and Ag, r²SCAN's mean error is 0.03 eV (29%), and it missed our mark on their differences, so close members may be out of order. It binds six measured pairs with interstitial guests in Nb and Ta 8 to 80% too weakly, which met our mark for two interstitials, and missed it for an interstitial with a substitutional guest. Compounds haven't been checked. In three tests in Al and Cu, a larger cell moved r²SCAN's values by 0.001 to 0.08 eV (2 to 60%)."}, {"for": ["fcc-Co, with O (between the sites)"], "about": "Plane-wave PAW DFT in VASP 6.6.1, at 0 K and with no zero-point energy, in one periodic supercell of the ideal crystal. The learned potential PET-MAD proposed starts, and r²SCAN relaxed them. PBEsol and RPBE are single points on those structures, scaled to each one's own volume, and might themselves prefer others. All three share r²SCAN's corrections for a denser k-mesh and for elastic images. Against five measured pairs of substitutional metals in Cu and Ag, r²SCAN's mean error is 0.03 eV (29%), and it missed our mark on their differences, so close members may be out of order. It binds six measured pairs with interstitial guests in Nb and Ta 8 to 80% too weakly, which met our mark for two interstitials, and missed it for an interstitial with a substitutional guest. Compounds haven't been checked. In three tests in Al and Cu, a larger cell moved r²SCAN's values by 0.001 to 0.08 eV (2 to 60%). r²SCAN overstates cobalt's moment, which may shift these energies. In this host it often binds close pairs with C or N far more strongly than the other two methods, by enough to change the sign."}], "members": [{"member": "Al, with O (between the sites)", "note": "r²SCAN's are 2.68 Å apart. Its own record lists doubts.", "r²SCAN": 0.322, "PBEsol": 0.264, "RPBE": 0.263}, {"member": "Cu, with O (between the sites)", "note": "r²SCAN's are 2.54 Å apart.", "r²SCAN": 0.344, "PBEsol": 0.316, "RPBE": 0.274}, {"member": "CuAl₂, with O (between the sites)", "note": "r²SCAN's are 2.59 Å apart. Its own record lists doubts.", "r²SCAN": 0.378, "PBEsol": 0.394, "RPBE": 0.382}, {"member": "Ir, with O (off-centre in a vacancy of Ir)", "note": "r²SCAN's are 2.29 Å apart. Its own record lists doubts.", "r²SCAN": 0.705, "PBEsol": 0.755, "RPBE": 0.756}, {"member": "Mo, with O (between the sites)", "note": "r²SCAN's are 2.30 Å apart. Its own record lists doubts.", "r²SCAN": 0.944, "PBEsol": 0.904, "RPBE": 0.938}, {"member": "NiAl, with O (off-centre in a vacancy of Ni)", "note": "r²SCAN's are 2.64 Å apart. Its own record lists doubts.", "r²SCAN": 1.344, "PBEsol": 1.196, "RPBE": 1.181}, {"member": "NiSi, with O (off-centre in a vacancy of Ni)", "note": "r²SCAN's are 2.50 Å apart. Its own record lists doubts.", "r²SCAN": 1.659, "PBEsol": 1.529, "RPBE": 1.472}, {"member": "Rh, with O (between the sites)", "note": "r²SCAN's are 3.21 Å apart. Its own record lists doubts.", "r²SCAN": 0.305, "PBEsol": 0.294, "RPBE": 0.298}, {"member": "Ru, with O (between the sites)", "note": "r²SCAN's are 3.10 Å apart. Its own record lists doubts.", "r²SCAN": 0.449, "PBEsol": 0.418, "RPBE": 0.424}, {"member": "RuAl, with O (between the sites)", "note": "r²SCAN's are 2.83 Å apart. Its own record lists doubts.", "r²SCAN": -0.221, "PBEsol": -0.219, "RPBE": -0.152}, {"member": "W, with O (between the sites)", "note": "r²SCAN's are 2.26 Å apart. Its own record lists doubts.", "r²SCAN": 1.414, "PBEsol": 1.252, "RPBE": 1.267}, {"member": "fcc-Co, with O (between the sites)", "note": "r²SCAN's are 2.46 Å apart. Its own record lists doubts.", "r²SCAN": 0.449, "PBEsol": 0.161, "RPBE": 0.219}], "agreement": {"margin": 0.02, "all methods": {"on_each_member's_sign": {"agree": 12, "disagree": 0}, "on_each_pair's_order": {"agree": 58, "disagree": 5, "too_close_to_tell": 3}}, "PBEsol against r²SCAN": {"on_each_member's_sign": {"agree": 12, "disagree": 0}, "on_each_pair's_order": {"agree": 60, "disagree": 4, "too_close_to_tell": 2}, "mean_difference": -0.069, "mean_absolute_difference_as_percent_of_the_mean_size": 11.3, "mean_absolute_difference_in_changes_between_members_as_percent_of_their_mean_size": 16.9}, "RPBE against r²SCAN": {"on_each_member's_sign": {"agree": 12, "disagree": 0}, "on_each_pair's_order": {"agree": 58, "disagree": 5, "too_close_to_tell": 3}, "mean_difference": -0.0642, "mean_absolute_difference_as_percent_of_the_mean_size": 11.9, "mean_absolute_difference_in_changes_between_members_as_percent_of_their_mean_size": 18.0}}}, {"quantity": "the binding energy of the closest form calculated (r²SCAN's lowest of any within 0.15 Å of the least distance), positive where the two attract, in eV", "methods_and_checks": [{"for": ["Al, with O (between the sites)"], "about": "Plane-wave PAW DFT in VASP 6.6.1, at 0 K and with no zero-point energy, in one periodic supercell of the ideal crystal. The learned potential PET-MAD proposed starts, and r²SCAN relaxed them. PBEsol and RPBE are single points on those structures, scaled to each one's own volume, and might themselves prefer others. r²SCAN is corrected to a denser k-mesh, on which the other two ran self-consistently. All three share r²SCAN's correction for elastic images. Against five measured pairs of substitutional metals in Cu and Ag, r²SCAN's mean error is 0.03 eV (29%), and it missed our mark on their differences, so close members may be out of order. It binds six measured pairs with interstitial guests in Nb and Ta 8 to 80% too weakly, which met our mark for two interstitials, and missed it for an interstitial with a substitutional guest. Compounds haven't been checked. In three tests in Al and Cu, a larger cell moved r²SCAN's values by 0.001 to 0.08 eV (2 to 60%)."}, {"for": ["Cu, with O (between the sites)", "CuAl₂, with O (between the sites)", "Ir, with O (off-centre in a vacancy of Ir)", "Mo, with O (between the sites)", "NiAl, with O (off-centre in a vacancy of Ni)", "NiSi, with O (off-centre in a vacancy of Ni)", "Rh, with O (between the sites)", "Ru, with O (between the sites)", "RuAl, with O (between the sites)", "W, with O (between the sites)"], "about": "Plane-wave PAW DFT in VASP 6.6.1, at 0 K and with no zero-point energy, in one periodic supercell of the ideal crystal. The learned potential PET-MAD proposed starts, and r²SCAN relaxed them. PBEsol and RPBE are single points on those structures, scaled to each one's own volume, and might themselves prefer others. All three share r²SCAN's corrections for a denser k-mesh and for elastic images. Against five measured pairs of substitutional metals in Cu and Ag, r²SCAN's mean error is 0.03 eV (29%), and it missed our mark on their differences, so close members may be out of order. It binds six measured pairs with interstitial guests in Nb and Ta 8 to 80% too weakly, which met our mark for two interstitials, and missed it for an interstitial with a substitutional guest. Compounds haven't been checked. In three tests in Al and Cu, a larger cell moved r²SCAN's values by 0.001 to 0.08 eV (2 to 60%)."}, {"for": ["fcc-Co, with O (between the sites)"], "about": "Plane-wave PAW DFT in VASP 6.6.1, at 0 K and with no zero-point energy, in one periodic supercell of the ideal crystal. The learned potential PET-MAD proposed starts, and r²SCAN relaxed them. PBEsol and RPBE are single points on those structures, scaled to each one's own volume, and might themselves prefer others. All three share r²SCAN's corrections for a denser k-mesh and for elastic images. Against five measured pairs of substitutional metals in Cu and Ag, r²SCAN's mean error is 0.03 eV (29%), and it missed our mark on their differences, so close members may be out of order. It binds six measured pairs with interstitial guests in Nb and Ta 8 to 80% too weakly, which met our mark for two interstitials, and missed it for an interstitial with a substitutional guest. Compounds haven't been checked. In three tests in Al and Cu, a larger cell moved r²SCAN's values by 0.001 to 0.08 eV (2 to 60%). r²SCAN overstates cobalt's moment, which may shift these energies. In this host it often binds close pairs with C or N far more strongly than the other two methods, by enough to change the sign."}], "members": [{"member": "Al, with O (between the sites)", "note": "r²SCAN's are 2.34 Å apart. Its own record lists doubts.", "r²SCAN": 0.104, "PBEsol": 0.069, "RPBE": 0.067}, {"member": "Cu, with O (between the sites)", "note": "r²SCAN's are 2.54 Å apart.", "r²SCAN": 0.344, "PBEsol": 0.316, "RPBE": 0.274}, {"member": "CuAl₂, with O (between the sites)", "note": "r²SCAN's are 2.59 Å apart. Its own record lists doubts.", "r²SCAN": 0.378, "PBEsol": 0.394, "RPBE": 0.382}, {"member": "Ir, with O (off-centre in a vacancy of Ir)", "note": "r²SCAN's are 2.29 Å apart. Its own record lists doubts.", "r²SCAN": 0.705, "PBEsol": 0.755, "RPBE": 0.756}, {"member": "Mo, with O (between the sites)", "note": "r²SCAN's are 2.30 Å apart. Its own record lists doubts.", "r²SCAN": 0.944, "PBEsol": 0.904, "RPBE": 0.938}, {"member": "NiAl, with O (off-centre in a vacancy of Ni)", "note": "r²SCAN's are 2.36 Å apart. Its own record lists doubts.", "r²SCAN": 0.827, "PBEsol": 0.7, "RPBE": 0.729}, {"member": "NiSi, with O (off-centre in a vacancy of Ni)", "note": "r²SCAN's are 2.31 Å apart. Its own record lists doubts.", "r²SCAN": 1.547, "PBEsol": 1.412, "RPBE": 1.348}, {"member": "Rh, with O (between the sites)", "note": "r²SCAN's are 2.23 Å apart. Its own record lists doubts.", "r²SCAN": -0.255, "PBEsol": -0.21, "RPBE": -0.189}, {"member": "Ru, with O (between the sites)", "note": "r²SCAN's are 1.95 Å apart. Its own record lists doubts.", "r²SCAN": -2.186, "PBEsol": -2.228, "RPBE": -2.026}, {"member": "RuAl, with O (between the sites)", "note": "r²SCAN's are 2.38 Å apart. Its own record lists doubts.", "r²SCAN": -0.299, "PBEsol": -0.281, "RPBE": -0.211}, {"member": "W, with O (between the sites)", "note": "r²SCAN's are 2.26 Å apart. Its own record lists doubts.", "r²SCAN": 1.414, "PBEsol": 1.252, "RPBE": 1.267}, {"member": "fcc-Co, with O (between the sites)", "note": "r²SCAN's are 2.46 Å apart. Its own record lists doubts.", "r²SCAN": 0.449, "PBEsol": 0.161, "RPBE": 0.219}], "agreement": {"margin": 0.02, "all methods": {"on_each_member's_sign": {"agree": 12, "disagree": 0}, "on_each_pair's_order": {"agree": 63, "disagree": 3}}, "PBEsol against r²SCAN": {"on_each_member's_sign": {"agree": 12, "disagree": 0}, "on_each_pair's_order": {"agree": 63, "disagree": 3}, "mean_difference": -0.0607, "mean_absolute_difference_as_percent_of_the_mean_size": 10.4, "mean_absolute_difference_in_changes_between_members_as_percent_of_their_mean_size": 10.6}, "RPBE against r²SCAN": {"on_each_member's_sign": {"agree": 12, "disagree": 0}, "on_each_pair's_order": {"agree": 63, "disagree": 3}, "mean_difference": -0.0348, "mean_absolute_difference_as_percent_of_the_mean_size": 12.2, "mean_absolute_difference_in_changes_between_members_as_percent_of_their_mean_size": 13.4}}}]}